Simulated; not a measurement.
{"formula": "WMoS4", "space_group": "Cmm2", "property": "point defect", "of": {"defect": "W on Mo's site"}, "method": {"name": "HSE06 supercell at one k-point, with the atoms held where r²SCAN+rVV10 left them after a search in PBEsol, and corrected for its size", "program": "VASP 6.6.1, with our DFT code for the band gap and the permittivities, and pydefect 0.10.1 for the correction", "known_error": "This sort of defect wasn't checked systematically, but donors' levels deeper than 0.1 eV were 0.3 eV from measured ones on average, and anion vacancies' 0.5 eV."}, "notes": ["Charges from +2 to −2 were calculated, in a supercell of 48 atoms whose images lie 9.6 Å apart. There, at one mean-value k-point, away from Γ, VASP relaxed twelve defect structures with PBEsol, and then, with r²SCAN+rVV10, the best at each charge that the defect held. A relaxation stops, often at its first step in the second functional, once it is predicted to gain under 4 meV more in the first or 8 meV in the second, and that gain is counted. One that runs out of steps may have up to 50 meV left. The size correction (after Kumagai and Oba) uses a static permittivity of 5.3 to 14.0 by axis.", "Where W has a partly filled d or f shell, its levels are less sure, since its structures and spins are r²SCAN's, and a hybrid too can misplace such a shell.", "An electron that might trap itself beside it wasn't sought. Only the nearest neighbours are listed, so longer bonds may be left out."], "caution": "The crystal's structure or ground state is in some doubt; see the notes after the results.", "values": {"host_band_gap_eV": 1.53, "stable_charges": [0], "transition_levels": []}, "structure": {"cell": {"a": 3.179, "b": 12.644, "c": 5.488}, "sites": [["W", "2a", 0, 0, 0], ["Mo", "2b", 0, 0.5, 0.4978], ["S", "4e", 0, 0.1233, 0.3318], ["S", "4e", 0, 0.3769, 0.833]], "relaxed_in": "r²SCAN+rVV10", "starting_structure": "a calculated one from the Open Quantum Materials Database"}, "ground_state": {"method": "r²SCAN+rVV10", "program": "our DFT code", "energy_above_hull_meV_per_atom": 3, "magnetic_order": "none"}, "notes_on_the_results": {"notes": ["VASP then ran HSE06 on one of the defect's structures and on the perfect cell, with the atoms held. Those are the states that were stable in r²SCAN or might become so, and the hybrid hasn't tested any other charge. The valence-band top is the perfect cell's highest level, moved by r²SCAN's step from its k-point to the true top, and the gap of 1.5 eV is HSE06's by our DFT code. These values leave out spin–orbit coupling, which narrows the ground state's gap by 0.05 eV.", "The defect is neutral at every Fermi level, with no level found in the gap. No positive state was found to be stable in the gap. No negative state was found to be stable in the gap.", "Counting from the valence-band top, the study from r²SCAN+rVV10's energies, in the same gap, has no level in the gap.", "At a charge of 0, it has 6 S at 2.41 Å, where Mo had 6 S at 2.41 Å.", "The remaining notes are on the crystal's structure and ground state.", "At its size, the gap in r²SCAN+rVV10 is typically 20 to 40% too narrow, by our tests, and can be under half the real one."]}, "run_times": {"this_property": ["Our DFT code, r²SCAN single point, 2 runs (6 atoms): 5 s (120 k-points) and 9 s (360 k-points) on 4 vCPUs (AMD EPYC).", "Our DFT code, r²SCAN single point with band energies, 4 runs (6 atoms): from 6 s (120 k-points, bands at 35 k-points) to 8 s (162 k-points, bands at 4 k-points) on 4 vCPUs (AMD EPYC), summing to 30 s.", "Our DFT code, HSE06 single point with band energies (6 atoms, 162 k-points, bands at 3 k-points): 60 s on 16 vCPUs (AMD EPYC).", "Our DFT code, r²SCAN DFPT Γ-point phonons, permittivity and Born charges with their ground state (6 atoms, 160 k-points, further k-points of its own for the field's response): 25 s on 16 vCPUs (AMD EPYC).", "pydefect, finite-size charge corrections, 11 runs: 2 to 3 s each on 4 vCPUs (AMD EPYC), summing to 28 s.", "Its runs, timed or not, include those on the perfect crystal, and the semilocal search for the defect's structures."]}}